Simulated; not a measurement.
{"formula": "KNa2SbBr6", "space_group": "R3", "property": "Mössbauer parameters", "of": {"nucleus": "121Sb"}, "method": {"name": "r²SCAN+rVV10", "program": "dft", "known_error": "In our tests its isomer shifts missed 16 measured ones by 0.5 mm/s on average, and its quadrupole couplings missed 83 measured ones of various elements, three of them Sb's, by 10% in the median."}, "notes": ["The parameters are for atoms at rest. Velocities are for the γ ray of 37.13 keV. The coupling is eQVzz, for the ground level's tabulated quadrupole moment Q of −543 mb (Stone, IAEA, INDC(NDS)-0833, 2021).", "The isomer shift is against InSb, from the density at the nucleus by a straight line that is fitted to the measured shifts of 16 sites. In our tests that line put InSb itself at +0.47 mm/s, and not at zero. How well it ranks similar crystals hasn't been tested.", "Spin–orbit coupling is left out, which can move the gradients at and beside Sb. In our tests it moved some heavy elements' by next to nothing, and Bi's in Bi₂Se₃ by over half.", "The remaining notes are on the crystal's structure and ground state.", "The gap of a halide in r²SCAN+rVV10 is typically 25 to 35% too narrow, by our tests.", "With spin–orbit coupling a gap in r²SCAN+rVV10 is usually too narrow, so it needn't be nearer the real one than the gap without."], "structure": {"cell": {"a": 7.455, "c": 20.129}, "sites": [["K", "3a", 0, 0, 0], ["Na", "3a", 0, 0, 0.1941], ["Na", "3a", 0, 0, 0.7127], ["Sb", "3a", 0, 0, 0.5194], ["Br", "9b", 0.01, 0.332, 0.1119], ["Br", "9b", 0.0708, 0.715, 0.273]], "relaxed_in": "r²SCAN+rVV10", "starting_structure": "a calculated one from the Alexandria database"}, "values": {"sites": {"Sb": {"isomer_shift_mm_per_s": -9.69, "quadrupole_coupling_mm_per_s": 0.58, "Vzz_1e21_V_per_m2": -1.32, "asymmetry": 0, "Vzz_axis": "along c"}}}, "ground_state": {"method": "r²SCAN+rVV10", "program": "dft", "energy_above_hull_meV_per_atom": 35, "magnetic_order": "none"}, "notes_on_the_results": {"notes": ["By Löwdin's projections, Sb's valence shell holds 1.97 s and 2.09 p electrons, of which the p orbital along the axis of Vzz holds 0.70 electrons, and the two across it 0.69 each on average. These counts move charge from anions to cations, so they compare only between sites with like neighbours, and to about 0.03 electron. In our tests an imbalance of under 0.2 electron followed the gradient poorly. In a few test crystals an s electron was worth about −19 mm/s of shift, and a p electron +1."]}, "run_times": {"this_property": ["r²SCAN+rVV10 single point with electric field gradients (10 atoms, 5×5×5 k-mesh): 50 s on 4 vCPUs (Intel Xeon).", "r²SCAN+rVV10 single point (10 atoms, 5×5×5 k-mesh): 79 s on 4 vCPUs (Intel Xeon).", "Together these used 8.6 vCPU-minutes."]}}